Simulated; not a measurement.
{"formula": "ZnBeF4", "space_group": "I-4", "property": "orbital make-up of the electronic states", "method": {"name": "r²SCAN, with Löwdin's projections of the states", "program": "our DFT code", "known_error": "In our tests on 61 crystals, our DFT code and VASP agreed within 0.05 eV on a centre and 1 point on a share nine times in ten, but another choice of orbitals often changes a share by 10 to 60% of itself, and typically moves a centre by 0.1 eV, or by 0.3 for an early metal's d and 0.7 for a metal's p."}, "notes": ["Our DFT code projects the states on free atoms' orbitals, made orthogonal by Löwdin's method, and our own script averages over energy, so counts and shares are approximate.", "A shell's centre is the mean energy of the middle 80% of its filled states, over all its element's atoms, and its marks are the means around their 10% and 90% points. Its count includes its share of the bonds, so a formally empty shell has one too.", "What a shell has below the lowest energy that is counted, as in the 2s bands of N, O and F, is left out, so its count can be short.", "In our tests against measurement (in arXiv:1505.05245 and arXiv:2007.11150), r²SCAN put the d states of Zn and Cd 1.6 to 3.2 eV too high.", "Energies are from the valence-band top, and states are counted down to −12 eV, or −17 for Zn 3d. A shell may have gaps between its marks, so its centre is a mean and needn't be a level. Weight in a distant band can pull a mark far out, and the centre too.", "The shares of the highest filled and the lowest empty state are means over any states that are degenerate with them. Those within 0.3 eV can differ, since a flatter band nearby can outweigh that state.", "The remaining notes are on the crystal's structure and ground state.", "The gap of a halide in r²SCAN is typically 25 to 35% too narrow, by our tests."], "caution": "Some of these results are doubtful; see the notes after them.", "values": {"filled_shells": {"Zn 3d": {"electrons_per_atom": 10.0, "centre_eV": -2.21, "lower_mark_eV": -4.1, "upper_mark_eV": -0.2}, "F 2p": {"electrons_per_atom": 5.7, "centre_eV": -1.93, "lower_mark_eV": -4.2, "upper_mark_eV": -0.2}}, "shares_within_0.3_eV_of_the_valence_band_top_percent": {"F 2p": 69, "Zn 3d": 30, "the rest": 1}, "shares_within_0.3_eV_of_the_conduction_band_bottom_percent": {"F 2p": 6, "the rest": 94}, "shares_of_the_highest_filled_state_percent": {"F 2p": 70, "Zn 3d": 29, "the rest": 1}, "shares_of_the_lowest_empty_state_percent": {"F 2p": 5, "the rest": 95}}, "structure": {"cell": {"a": 5.044, "c": 7.61}, "sites": [["Zn", "2a", 0, 0, 0], ["Be", "2c", 0, 0.5, 0.25], ["F", "8g", 0.1356, 0.2861, 0.1353]], "relaxed_in": "r²SCAN", "starting_structure": "a calculated one from the Alexandria database"}, "ground_state": {"method": "r²SCAN", "program": "our DFT code", "energy_above_hull_meV_per_atom": 98, "magnetic_order": "none"}, "notes_on_the_results": {"notes": ["The rest of the states lies in shells that aren't named, such as most elements' outer s, or in no orbital, as between the atoms. At the conduction-band bottom it is so large that the named shells are a poor description. Most metals' empty p shells aren't projected on, so their neighbours' counts and shares take in part of that weight."]}, "run_times": {"this_property": ["Our DFT code, r²SCAN single point with density of states (6 atoms, 7×7×7 k-mesh, 15×15×15 k-mesh for the density of states): 14 s on 16 vCPUs (Intel Xeon)."]}}